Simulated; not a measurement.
{"fragment": "cyclo[C(CH2CH3)(SiI)CHCHCHCH]", "formula": "SiC7H9I", "face": "CsCl-type RuSi(110)", "about": "Part of a network of reactions for the thermal atomic layer deposition of RuSi on itself. The slab was cut from the crystal at rev-vdW-DF2's lattice (a = 2.931 Å), and is 6.3 Å thick, with its lowest 50% of atoms held and Ru and Si outermost. In rev-vdW-DF2 it had the lowest surface energy of 8 endings of 5 low-index faces that aren't polar, each in its smallest cell, at chemical potentials midway between those of the film's equilibria with its two neighbouring solids. In rev-vdW-DF2's tests of this slab with Cl, CO and an adatom, a finer k-mesh than the energies' moved an energy of adsorption by up to 0.03 eV (1.5%), a wider cell (where the site was the same) by 0.02 eV (1.1%), and more held layers by 0.04 eV (2.2%), where the percentages are of those energies' mean size. The film is taken to be this form of the crystal, though it may grow in another, or be amorphous.", "method": "Plane-wave PAW DFT. rev-vdW-DF2 made the structures and vibrations, from starts that learned potentials proposed, and r²SCAN+rVV10, optB88-vdW and RPBE are single points on those structures. optB88-vdW is close kin to rev-vdW-DF2, so their agreement shows little, and RPBE has no dispersion, so it binds large fragments too weakly. A star marks what is adsorbed. Each fragment is alone in its cell on a clean face, where a film that grows is crowded and rough. Energies are electronic, with no zero-point energy unless they say so. The slab is Ru32Si32, with its lowest 32 atoms held, in a cell of 0.97 nm² by 25 Å, with a dipole correction. Its k-mesh is 2×2 shifted for structures and 3×3 for energies, which are extrapolated from a Gaussian smearing of 0.2 eV. Each energy had a search for lower electronic states. rev-vdW-DF2's also tested for a magnet, and the other methods have spin only where it found one. Free molecules and solids were relaxed in rev-vdW-DF2 too, in cells and meshes of their own, and each method has one cutoff for them and the slab. Atoms count as bonded within 1.22 times the sum of their covalent radii plus 0.1 Å, and hollows of different stacking aren't told apart. Wavenumbers are with the slab held still, so by the reduced mass the stretch of a bond to one of its atoms is too low, by up to about half where that atom is much the lighter.", "search": "The learned potential PET-MAD relaxed 112 starts, which were made by docking it at random sites. It then tried 96 changes to the lowest. Another learned potential relaxed 144 more starts. DFT relaxed 4 of the proposed structures.", "known_errors": ["Against 9 binding energies of H, O and small molecules on Ru, Rh and Ir, derived from measurements, the mean absolute error was 0.33 eV (29% of the mean size) in rev-vdW-DF2, 0.49 (43%) in r²SCAN+rVV10, 0.33 (29%) in optB88-vdW and 0.29 (25%) in RPBE. In rev-vdW-DF2, all of them were too strong. RPBE's error is mostly that of NH₃ and two alkanes, which it binds too weakly or not at all. In rev-vdW-DF2, 7 differences between them of over 0.2 eV (0.61 on average) were 25% off, and 100% had the right sign. So rev-vdW-DF2 missed our pass mark (0.2 eV and 25%, with differences under 50% off and 85% right in sign). Trends between faces are barely tested. No measured case had a halogen, a precursor or a large ligand, or was on Mo or a compound.", "A random 75 early fragments were searched again, about three times as hard and from another seed. In rev-vdW-DF2 that found a state over 0.1 eV lower (3% of a mean formation energy) in 6 of them, by at most 0.8 eV. The larger ones among them had had about 50 to 65 starts on PET-MAD, where later ones have 112."], "first_starts_that_became_something_else_on_PET-MAD": {"[CH3][CH2][C]12[CH][CH][CH][CH]1[Si]2[I]*": 22, "cyclo[C(CH2CH3)(Si)CHCHCHCH]* + I*": 4, "cyclo[C(CH2CH3)CH(SiI)CHCHCH]*": 4, "cyclo[C(CH2CH3)CH(Si)CHCHCH]* + I*": 3, "others": 14}, "formation_energy_eV": {"reaction": "7 CH4(g) + SiH4(g) + HI(g) → cyclo[C(CH2CH3)(SiI)CHCHCHCH]* + 12 H2(g)", "rev-vdW-DF2": 4.35, "r²SCAN+rVV10": 5.19, "optB88-vdW": 4.53, "RPBE": 7.41, "range": "3.06 eV, 57% of their mean size (0.84 eV without RPBE)", "signs": "agree"}, "in_rev-vdW-DF2": {"bonded": "Si to 2 Ru and 1 Si; C to 1 Ru (×4)", "bonds_to_the_slab_Å": {"Si9–Ru(s)": [2.44, 2.44], "Si9–Si(s)": [2.58], "C11–Ru(s)": [2.35], "C13–Ru(s)": [2.26], "C15–Ru(s)": [2.26], "C17–Ru(s)": [2.35]}, "own_bonds_Å": {"C1–C5": 1.53, "C5–C8": 1.57, "C8–Si9": 2.01, "Si9–I10": 2.54, "C8–C11": 1.53, "C11–C13": 1.42, "C13–C15": 1.49, "C8–C17": 1.53, "C15–C17": 1.42}, "bader_charge_e": -0.07, "bader_charges_e": {"C1": 0.03, "C5": 0.05, "C8": -0.53, "Si9": 1.14, "I10": -0.47, "C11": -0.12, "C13": -0.12, "C15": -0.12, "C17": -0.12}, "work_function_eV": {"clean": 5.14, "with_it": 4.49}, "d_band_centre_of_the_bonded_atoms_when_clean_eV": -1.33, "largest_move_of_a_slab_atom_Å": 0.24, "wavenumbers_cm-1": "23 48 69 86 135 138 163 175 188 214 258 315 351 368 398 405 416 577 595 722 772 774 805 806 845 883 904 915 959 972 1010 1030 1047 1064 1121 1213 1281 1287 1297 1320 1361 1363 1418 1447 1453 2934 2953 2973 3011 3023 3065 3068 3080 3088", "poses_and_their_eV_above_it_on_the_structures_mesh": [["Si to 2 Ru and 1 Si; C to 1 Ru (×4)", 0.0], ["Si to 2 Ru and 1 Si; I to 1 Ru; C to 1 Ru (×4)", 0.14], ["Si to 2 Ru and 1 Si; I to 1 Ru; C to 1 Ru (×4)", 0.35]], "structure_Å": "C1 0.00 0.00 4.99; H2 -0.02 -1.08 4.80; H3 -0.20 0.15 6.06; H4 1.02 0.36 4.79; C5 -1.05 0.75 4.17; H6 -2.05 0.39 4.46; H7 -1.03 1.82 4.46; C8 -0.95 0.68 2.61; Si9 -2.46 1.74 1.82; I10 -3.85 2.73 3.70; C11 -0.91 -0.81 2.22; H12 -1.69 -1.47 2.61; C13 0.44 -1.22 2.12; H14 0.81 -2.18 2.49; C15 1.30 0.00 2.12; H16 2.33 -0.03 2.49; C17 0.46 1.14 2.22; H18 0.83 2.09 2.61; Si(s) -1.19 0.85 -0.24; Ru(s) -2.06 3.23 -0.07; Ru(s) -3.73 0.87 -0.07; Ru(s) -0.38 -1.47 0.04; Ru(s) 1.27 0.86 0.04"}, "run_times": ["a search for a fragment's poses with the learned potential PET-MAD (82 atoms): 552 s on 16 vCPUs (Intel Xeon).", "relaxations with a learned potential, and not DFT (82 atoms): 28 s on one shared H100.", "rev-vdW-DF2 relaxation of a slab, 5 runs (64 to 82 atoms): 22 to 170 s each on 16 vCPUs (AMD EPYC, Intel Xeon).", "rev-vdW-DF2 single point on a slab, with a search for lower electronic states, 3 runs (64 to 82 atoms): 13 to 1,043 s each on 16 vCPUs (AMD EPYC, Intel Xeon).", "r²SCAN+rVV10 single point on a slab, with a search for lower electronic states, 2 runs (64 to 82 atoms): 79 to 118 s each on 16 vCPUs (AMD EPYC).", "optB88-vdW single point on a slab, with a search for lower electronic states, 2 runs (64 to 82 atoms): 22 to 85 s each on 16 vCPUs (AMD EPYC, Intel Xeon).", "RPBE single point on a slab, with a search for lower electronic states, 2 runs (64 to 82 atoms): 19 to 31 s each on 16 vCPUs (AMD EPYC).", "rev-vdW-DF2 force constants of an adsorbate by finite differences in the DFT code, 3 runs (82 atoms): 352 to 578 s each on 16 vCPUs (AMD EPYC, Intel Xeon)."]}